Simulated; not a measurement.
{"material": "amorphous Si₆₅Y₂₇Al₈ oxynitride with 20% N", "nominal_atomic_percent": {"Al": 3.01, "N": 12.48, "O": 49.91, "Si": 24.44, "Y": 10.15}, "how_its_cells_were_made": "The learned potential PET-MAD-S 1.6 cooled 6 melts of about 101 atoms (starting temperature 4000 to 4200 K) at 88 to 92 K/ps, with its pressure corrected to DFT's, to 45% of their starting temperature, and then to 300 K in a few ps. VASP, in r²SCAN+rVV10 without spin, then relaxed each glass's atoms and volume at 0 K. Springs kept the hot anions from pairing. So fast a quench leaves more disorder than a real glass has, and the composition may really crystallise or unmix.", "cell": "Number 5 of 6. One cell's values scatter about the glass's.", "atoms_in_the_cell": {"Al": 3, "N": 12, "O": 51, "Si": 24, "Y": 11}, "structure": {"method": "A learned potential's quench, last relaxed in r²SCAN+rVV10 by our DFT code.", "cubic_cell_side_angstrom": 10.904, "positions_angstrom": {"Al": [[8.86, 6.58, 10.23], [5.64, 0.62, 3.4], [0.75, 1.38, 5.35]], "N": [[5.1, 7.35, 9.05], [2.98, 9.08, 0.86], [3.85, 10.79, 8.4], [3.82, 6.19, 0.58], [10.62, 1.6, 6.85], [2.72, 3.89, 2.22], [2.26, 0.75, 0.02], [6.0, 8.76, 0.68], [4.29, 2.17, 9.22], [5.22, 1.9, 6.39], [1.3, 6.8, 1.94], [2.12, 5.44, 4.5]], "O": [[4.05, 9.25, 5.42], [10.72, 4.23, 2.19], [4.82, 0.17, 0.06], [8.82, 4.79, 9.82], [1.05, 10.54, 2.25], [1.02, 10.71, 8.48], [2.87, 1.76, 6.71], [7.19, 6.0, 0.29], [9.53, 0.49, 8.78], [6.67, 5.45, 6.46], [4.02, 4.89, 9.13], [7.27, 2.75, 4.78], [7.0, 9.31, 8.99], [2.91, 7.22, 6.84], [3.87, 7.68, 2.75], [8.53, 7.06, 5.54], [8.12, 5.09, 3.7], [1.26, 5.43, 7.5], [8.4, 7.63, 3.02], [7.86, 3.42, 0.95], [9.5, 10.08, 3.0], [4.65, 3.57, 0.49], [0.36, 9.44, 0.03], [1.6, 10.74, 5.21], [7.79, 7.02, 8.2], [6.46, 3.7, 9.72], [4.06, 1.06, 4.14], [9.81, 6.35, 0.92], [10.42, 1.37, 4.04], [9.26, 5.0, 7.02], [1.89, 7.83, 4.5], [9.2, 10.03, 6.54], [7.78, 1.33, 6.99], [5.25, 5.06, 2.61], [6.66, 1.58, 2.42], [10.5, 6.52, 3.95], [0.85, 4.75, 10.8], [6.21, 8.4, 6.67], [10.28, 6.9, 9.24], [0.85, 8.24, 7.59], [1.9, 2.57, 4.58], [4.78, 10.3, 2.5], [7.75, 10.81, 0.11], [2.43, 7.01, 9.37], [4.0, 3.64, 4.77], [6.72, 0.21, 4.8], [10.2, 1.5, 1.56], [6.24, 8.33, 4.11], [8.6, 8.36, 10.74], [4.57, 6.67, 5.12], [0.45, 2.45, 9.42]], "Si": [[0.17, 1.18, 8.48], [1.16, 6.58, 3.65], [4.05, 4.68, 1.55], [1.68, 6.88, 7.93], [9.22, 0.63, 7.14], [6.36, 7.96, 8.27], [2.56, 3.91, 3.88], [8.88, 6.46, 4.04], [10.5, 0.42, 2.72], [4.67, 9.7, 0.98], [4.8, 3.66, 9.76], [8.09, 6.03, 6.88], [2.94, 6.71, 5.31], [6.78, 1.57, 5.77], [7.25, 9.35, 10.61], [3.94, 6.45, 9.71], [3.76, 2.1, 5.35], [4.21, 1.38, 7.69], [3.63, 0.67, 9.9], [2.95, 7.39, 1.46], [5.26, 8.19, 5.37], [0.24, 5.46, 1.19], [1.67, 10.21, 0.6], [7.53, 4.49, 10.71]], "Y": [[6.63, 1.63, 0.33], [10.65, 4.54, 8.62], [8.14, 9.31, 4.75], [6.14, 7.08, 2.11], [8.81, 3.02, 2.89], [1.08, 2.7, 0.71], [2.4, 9.73, 7.04], [6.04, 4.58, 4.7], [2.89, 9.86, 3.66], [10.03, 8.41, 1.57], [10.23, 9.04, 8.86]]}}, "density": {"method": "The volume that VASP's r²SCAN+rVV10 gave after the learned potential's quench.", "known_error": "It was 4% from the measured density (root mean square) in 45 oxide glasses and dense films.", "g_per_cm3": 3.48}, "thermal_conductivity": {"method": "Calculated by the harmonic theory of Allen and Feldman, in r²SCAN+rVV10 without spin, by our plane-wave PAW DFT code. That relaxed the cell's atoms again at its volume, to 0.003 eV/Å, and found its force constants by perturbation theory, at 500 eV and Γ. They were interpolated to 4×4×4 wavevectors, with the long-ranged forces of the Born charges. A mode's diffusivity sums its couplings to the others by the heat flux, and we gave that sum's delta function a Gaussian's standard deviation of 1.4 meV, which is four spacings of the lower half of the modes. The modes have Bose–Einstein statistics, and the structure is frozen at every temperature. Anharmonicity, the long free paths of sound waves, any electrons' heat and a film's interfaces are left out.", "known_error": "It usually reads low, and it failed its check on films. For about 55 bulk oxide glasses at room temperature, it gave a median 0.8 of the measured value, and 0.65 to 1.1 for eight in ten. About a quarter of those were measured as diffusivities, which we multiplied by our own heat capacities. For 19 oxide and nitride films the median was 0.8 too, but that range was 0.5 to 1.6, and it predicted the changes between one laboratory's films no better than assuming none. In–Zn and In–Ga–Zn oxides read 0.45 to 0.75, and no oxide of Hf or Zr could be checked. Other temperatures are nearly unchecked, and the cold values can be much lower still, as Si₃N₄'s was at 100 K.", "at_300_k_w_per_m_k": 0.83, "along_x_y_and_z_at_300_k_w_per_m_k": [0.809, 0.796, 0.884], "by_temperature_w_per_m_k": {"100 K": 0.404, "150 K": 0.567, "200 K": 0.682, "250 K": 0.766, "300 K": 0.83, "400 K": 0.916, "500 K": 0.969, "600 K": 1.0}}, "dielectric_response": {"method": "Perturbation theory in r²SCAN+rVV10 by our DFT code, on a shifted 2×2×2 mesh, with the ions' part from the harmonic modes at Γ. One soft mode can dominate that part in a cell.", "known_error": "These weren't themselves checked against measurements. In 356 oxide cells both constants were a median 2% above those of a method in VASP, whose static constant erred by about 25% against measured oxides. That one was 1.6 to 1.8 times too high for five of nine films with much La or Zr, and only 0.4 to 0.6 of the four highest measured constants, those of Nb₂O₅, SrTa₂O₆, LaLuO₃ and a bismuth borate.", "electronic_dielectric_constant": 3.1, "static_dielectric_constant": 9.03, "mean_born_charges_e": {"Al": 2.84, "N": -2.2, "O": -1.93, "Si": 3.17, "Y": 3.68}}, "run_times": ["r²SCAN+rVV10 relaxation, perturbation theory with a field and Allen–Feldman sums in our DFT code (101 atoms): 421 s on 16 vCPUs (AMD EPYC)."]}